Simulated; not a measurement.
{"formula": "Rb2SrCuF6", "space_group": "I4/mmm", "property": "effective masses", "method": {"name": "r²SCAN without spin–orbit coupling or phonons, as the bare bands' conductivity masses, averaged over each edge's carriers at 300 K", "program": "The DFT code and BoltzTraP2 26.3.1"}, "notes": ["A carrier's mass is the harmonic mean over directions.", "The distance to the next band is the least at one k-point, among the states within 0.1 eV of the edge.", "The masses are averaged over magnetic domains.", "The moments are held in their order, which a real crystal may have lost at 300 K. Another order, even of nearly the same energy, can halve or double a heavy mass.", "Values are capped at 50 mₑ. A heavier mass is only rough, and the interpolation's noise can make it far too light.", "The remaining notes are on the crystal's structure and ground state.", "r²SCAN can choose the wrong magnetic order, or give one to a crystal that really has none."], "caution": "Some of these results are doubtful; see the notes after them.", "values": {"electron_mass_mₑ": "over 50", "electron_masses_by_direction_mₑ": {"in the ab plane": "over 50", "along c": "over 50"}, "electron_density_of_states_mass_mₑ": 32, "effective_density_of_conduction_states_at_300_K_per_cm3": 4.6e+21, "distance_to_the_next_conduction_band_of_its_spin_eV": 2.92, "hole_mass_mₑ": "over 50", "hole_masses_by_direction_mₑ": {"in the ab plane": "over 50", "along c": "over 50"}, "hole_density_of_states_mass_mₑ": 29, "effective_density_of_valence_states_at_300_K_per_cm3": 4e+21, "distance_to_the_next_valence_band_of_its_spin_eV": 0.72}, "structure": {"cell": {"a": 6.297, "c": 8.52}, "sites": [["Rb", "4d", 0, 0.5, 0.25], ["Sr", "2a", 0, 0, 0], ["Cu", "2b", 0, 0, 0.5], ["F", "4e", 0, 0, 0.2783], ["F", "8h", 0.2642, 0.2642, 0]], "relaxed_in": "r²SCAN", "starting_structure": "a calculated one from the Alexandria database"}, "ground_state": {"method": "r²SCAN", "program": "dft", "energy_above_hull_meV_per_atom": 68, "magnetic_order": "antiferromagnetic", "kind_of_order_is_decided_in_this_method": false}, "notes_on_the_results": {"notes": ["Electrons: 1600 mₑ in the ab plane and 1400 along c, with a harmonic mean of 1500. Their density-of-states mass, with all bands and valleys, is 32.3 mₑ. At the edge's own wavevector, the next band of its spin lies 4.00 eV higher. Among the states within 0.1 eV of the edge, that vertical distance falls to about 2.92 eV.", "Holes: 190 mₑ in the ab plane and over 36000 along c, with a harmonic mean of 280. Their density-of-states mass, with all bands and valleys, is 29.4 mₑ. At the edge's own wavevector, the next band of its spin lies 0.75 eV lower. Among the states within 0.1 eV of the edge, that vertical distance falls to about 0.72 eV.", "The gap of these bands, 1.26 eV, is well under HSE06's, 4.59, but HSE06 can overstate the gaps of such compounds, so either may be the nearer.", "The magnetic cell is twice as large as the crystal's primitive cell. That folds the bands, so the next band can be the same one, brought from another wavevector.", "A check of the slopes at some points suggests that the interpolation makes the holes about 8% too heavy.", "The remaining notes are on the crystal's structure and ground state.", "The magnetic order is undecided, since the lowest states are too close to rank with confidence.", "The gap depends on the order: in r²SCAN and on the same k-points, another state, with a net moment of 1.0 μB per formula unit, has a gap that is 0.17 eV narrower.", "Without a U, the gap in r²SCAN of a compound with moments on an open d shell can be several times too narrow."], "on_the_method": {"known_error": "We have no test on magnets or on bands as narrow as its electrons' and holes', whose masses depend strongly on the functional, and whose real carriers often hop as small polarons."}}, "run_times": {"this_property": ["r²SCAN single point with band energies, 5 runs (20 atoms, 108 k-points, spin-polarised): from 18 s (bands at 1 k-point) to 2.7 min (bands at 320 k-points) on 16 vCPUs (Intel Xeon), summing to 5.3 min.", "BoltzTraP2, band interpolation and Boltzmann transport (20 atoms, 4 bands, 57 irreducible k-points): 2 s on 4 vCPUs (Intel Xeon).", "Together these used 84 vCPU-minutes."]}}